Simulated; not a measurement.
{"formula": "Cs3KAu2Sb2", "space_group": "Pm", "property": "Mössbauer parameters", "of": {"nucleus": "121Sb"}, "method": {"name": "r²SCAN+rVV10", "program": "dft", "known_error": "In our tests its isomer shifts missed 16 measured ones by 0.5 mm/s on average, and its quadrupole couplings missed 83 measured ones of various elements, three of them Sb's, by 10% in the median."}, "notes": ["The parameters are for atoms at rest. Velocities are for the γ ray of 37.13 keV. The coupling is eQVzz, for the ground level's tabulated quadrupole moment Q of −543 mb (Stone, IAEA, INDC(NDS)-0833, 2021). A site's number counts its element's sites in the structure's order.", "The isomer shift is against InSb, from the density at the nucleus by a straight line that is fitted to the measured shifts of 16 sites. In our tests that line put InSb itself at +0.47 mm/s, and not at zero. How well it ranks similar crystals hasn't been tested.", "Spin–orbit coupling is left out, which can move the gradients at and beside Au and Sb. In our tests it moved some heavy elements' by next to nothing, and Bi's in Bi₂Se₃ by over half.", "The remaining notes are on the crystal's structure and ground state.", "Without spin–orbit coupling, a narrow gap in r²SCAN+rVV10 of a compound of Sb, Te, Hg or Tl can be too wide as well as too narrow."], "caution": "The crystal's structure or ground state is in some doubt; see the notes after the results.", "structure": {"cell": {"a": 6.503, "b": 6.98, "c": 7.334, "beta": 110.34}, "sites": [["Cs", "1a", 0, 0, 0], ["Cs", "1a", 0.3583, 0, 0.6839], ["Cs", "1b", 0.0605, 0.5, 0.2926], ["K", "1b", 0.7158, 0.5, 0.6075], ["Au", "2c", 0.5257, 0.2517, 0.1564], ["Sb", "1a", 0.7572, 0, 0.4168], ["Sb", "1b", 0.3199, 0.5, 0.8789]], "relaxed_in": "r²SCAN+rVV10", "starting_structure": "a calculated one from the Open Quantum Materials Database"}, "values": {"sites": {"Sb1": {"isomer_shift_mm_per_s": 0.9, "quadrupole_coupling_mm_per_s": 7.45, "Vzz_1e21_V_per_m2": -17.0, "asymmetry": 0.39, "Vzz_axis": "at 86° to its shortest bond (to Au)"}, "Sb2": {"isomer_shift_mm_per_s": 0.89, "quadrupole_coupling_mm_per_s": 4.53, "Vzz_1e21_V_per_m2": -10.3, "asymmetry": 0.04, "Vzz_axis": "at 85° to its shortest bond (to Au)"}}, "mean_isomer_shift_mm_per_s": 0.9}, "ground_state": {"method": "r²SCAN+rVV10", "program": "dft", "energy_above_hull_meV_per_atom": 10, "magnetic_order": "none"}, "notes_on_the_results": {"notes": ["By Löwdin's projections, Sb1's valence shell holds 1.64 s and 3.98 p electrons, of which the p orbital along the axis of Vzz holds 1.43 electrons, and the two across it 1.27 each on average; Sb2's valence shell holds 1.65 s and 4.01 p electrons, of which the p orbital along the axis of Vzz holds 1.47 electrons, and the two across it 1.27 each on average. These counts move charge from anions to cations, so they compare only between sites with like neighbours, and to about 0.03 electron. In our tests an imbalance of under 0.2 electron followed the gradient poorly. In a few test crystals an s electron was worth about −19 mm/s of shift, and a p electron +1.", "The remaining notes are on the crystal's structure and ground state.", "The crystal's relaxation moved far from the starting structure."]}, "run_times": {"this_property": ["r²SCAN+rVV10 single point with electric field gradients (8 atoms, 120 k-points): 57 s on 4 vCPUs (Intel Xeon).", "r²SCAN+rVV10 single point (8 atoms, 120 k-points): 57 s on 4 vCPUs (Intel Xeon).", "Together these used 7.6 vCPU-minutes."]}}